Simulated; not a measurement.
{"formula": "Ga2O3", "space_group": "Pbcn", "property": "point defect", "of": {"defect": "interstitial Ga"}, "method": {"name": "r²SCAN supercell at one k-point, searched from several starting structures in PBEsol, relaxed in VASP, given its energies by single points in our DFT code, corrected for its size, and set against HSE06's band edges", "program": "VASP 6.6.1 for the supercells' structures, with our DFT code for their energies, our DFT code for the band edges and the permittivity, and pydefect 0.10.1 for the correction", "known_error": "This sort of defect wasn't checked systematically, but donors' levels deeper than 0.1 eV were 0.4 eV from measured ones on average, and anion vacancies' 0.6 eV; formation energies were 0.5 eV off for Schottky and Frenkel pairs, nearly all in halides, and a like calculation of neutral oxygen vacancies was 0.8 eV off. All those tests but the oxygen vacancies' had VASP's energies for the supercells, and not our DFT code's. The cells weren't relaxed again in our DFT code, which would usually change the energies only slightly."}, "notes": ["Charges from +3 to +1 were calculated, in a supercell of 80 atoms whose images lie 10.0 Å apart. There, at one mean-value k-point, away from Γ, VASP relaxed ten defect structures with PBEsol, and then, with r²SCAN, the best at each charge that the defect held. A relaxation stops, often at its first step in the second functional, once it is predicted to gain under 4 meV more in the first or 8 meV in the second, and that gain is counted. One that runs out of steps may have up to 50 meV left. The size correction (after Kumagai and Oba) uses a static permittivity of 13.2 to 19.3 by axis.", "The remaining notes are on the crystal's structure and ground state.", "The gap in r²SCAN is typically 20 to 30% too narrow, by our tests."], "caution": "Some of these results are doubtful; see the notes after them.", "values": {"host_band_gap_eV": 4.3, "stable_charges": null, "transition_levels": [{"charges": "+3/+1", "above_valence_band_eV": null, "below_conduction_band_eV": null}], "formation_energy_with_fermi_level_at_valence_band_top_eV": {"+3": -4.62, "+1": 2.81}, "formation_energy_with_fermi_level_in_mid_gap_eV": 1.82, "growth_for_these_energies": {"favours_the_defect": "most", "chemical_potentials_from_elements_at_0_K_eV": {"Ga": -0.57}, "in_equilibrium_with": ["solid GaO from our own calculations"]}, "opposite_growth": {"chemical_potentials_from_elements_at_0_K_eV": {"Ga": -3.37}, "in_equilibrium_with": ["O₂ gas at 1000 K and 1 bar"], "adds_to_formation_energy_eV": 2.81}}, "structure": {"cell": {"a": 7.351, "b": 4.996, "c": 5.11}, "sites": [["Ga", "8d", 0.1138, 0.2473, 0.0286], ["O", "4c", 0, 0.9525, 0.25], ["O", "8d", 0.1538, 0.3925, 0.3971]], "relaxed_in": "r²SCAN", "starting_structure": "a calculated one from the Materials Cloud three-dimensional crystals database, as copied in the data set Massive Atomic Diversity"}, "ground_state": {"method": "r²SCAN", "program": "our DFT code", "energy_above_hull_meV_per_atom": 77, "magnetic_order": "none"}, "notes_on_the_results": {"notes": ["Aligned by the mean electrostatic potential, HSE06's valence-band top lies 0.80 eV below r²SCAN's, and its conduction-band bottom 0.26 eV above r²SCAN's, whose gap is 3.24 eV with the supercell's settings. Unless it is said below, a deep level stays put while those edges move, so its depth changes by that edge's shift.", "The formation energies and levels are from single points in our DFT code with r²SCAN, at the same k-point, on the structures that VASP relaxed: the perfect cell's and the defect's at charges of +3, +2 and +1. The elements' energies are our DFT code's too, as the chemical potentials are. The structures, the spins, the orbitals that decide which states count, the trapped electron's binding and the band masses are VASP's. So are r²SCAN's own gap and band edges above.", "The level (+3/+1) is where those two charges cross, but the charge +2 may be stable between them, since the search for a trapped electron found only one that has at most a quarter of its orbital on any one atom, and whose depth this method can't give. Such a carrier can still be a small polaron that one atom shares with its neighbours. By r²SCAN or r²SCAN+rVV10, with the self-interaction taken out, most that we examined had over two thirds of their orbital on seven atoms. The charge of +1 may not be stable at all, since the state at a charge of +2 may lie lower.", "At a charge of +3, it has 5 O at 1.77 to 2.00 Å, and one Ga atom has moved 1.0 Å away from it. At a charge of +1, it has 3 O at 1.85 to 2.00 Å and 1 Ga at 2.16 Å, and one Ga atom has moved 1.1 Å away from it.", "From its element at 0 K, whatever else that would form, it costs 0.57 eV less.", "No run was made at a negative charge, since the search stops where PBEsol shows no level of the defect's own for more electrons, so such a state isn't ruled out.", "A state at a charge of +2 isn't counted, since a carrier might trap itself more deeply. At a charge of +2 the search for a trapped electron found one that is bound, but only 25% of it lies on its leading atom.", "No charge more negative than +1 was calculated. The defect may rearrange again to take more carriers, so which of those are stable isn't known.", "These numbers aren't settled, and are only for information. With the Fermi level at the valence-band top, the formation energy came out at 7.10 eV at a charge of 0.", "O₂ is taken as no richer than at 1000 K and 1 bar, and all else is at 0 K. With the Fermi level less than 1.54 eV above the valence-band top its energy is below zero, so it would form until it had pushed the Fermi level back.", "The size correction reaches 1.7 eV, so the energy at a charge of +3 is less sure. Only its likeliest places were calculated, so a lower one may have been missed. Only the nearest neighbours are listed, so longer bonds may be left out. HSE06 often makes so wide a gap too narrow, by a few tenths of an eV or, in the widest, by over 2 eV, so levels may lie further from one edge or both than is given, and one just inside the true gap may be missed. The edges' error also passes into the formation energies of charged states, and of those with a shallow or localised carrier.", "At some charges this defect may be lower with a carrier that traps itself beside it, since such a trap wasn't sought at every charge. So the values that this is likeliest to change aren't given, and the others are for the structures that were found.", "The remaining notes are on the crystal's structure and ground state.", "The crystal lies 77 meV per atom above another structure of this formula, a measured one (COD 2004987) in space group C2/m."]}, "run_times": {"this_property": ["Our DFT code, r²SCAN single point (20 atoms, 75 k-points): 8 s on 4 vCPUs (AMD EPYC).", "Our DFT code, HSE06 single point with band energies (20 atoms, 36 k-points, bands at 4 k-points): 67 s on 16 vCPUs (AMD EPYC).", "Our DFT code, r²SCAN single point with band energies (20 atoms, 96 k-points, bands at 4 k-points): 11 s on 4 vCPUs (AMD EPYC).", "Our DFT code, r²SCAN DFPT Γ-point phonons, permittivity and Born charges with their ground state (20 atoms, 75 k-points, further k-points of its own for the field's response): 37 s on 16 vCPUs (AMD EPYC).", "pydefect, finite-size charge corrections, 18 runs: 2 to 4 s each on 4 vCPUs (AMD EPYC), summing to 45 s.", "Our DFT code, r²SCAN single point, 4 runs (1 k-point): from 21 s (80 atoms) to 45 s (81 atoms, spin-polarised, charged cell) on 4 vCPUs (Intel Xeon), summing to 2.0 min.", "Its runs, timed or not, include those on the perfect crystal, and any on an element, but not those behind its hull of competing phases."]}}